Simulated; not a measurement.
{"formula": "La3NS3", "space_group": "Pnma", "property": "shifts of the vibrations at Γ with pressure", "method": {"name": "harmonic modes at Γ, from force constants by perturbation theory in r²SCAN, in cells with 2% less and more volume, with the shape and atoms relaxed", "program": "The DFT code, with our own scripts for the modes and their slopes", "known_error": "In our tests on 14 insulators without moments, half of 62 measured slopes, all under 10 cm⁻¹ per GPa, were met within 0.4, and nine in ten within 1.1."}, "notes": ["A Grüneisen parameter is −d ln ν/d ln V, and a slope is that times the frequency over the bulk modulus, both at zero pressure and 0 K.", "Under 50 cm⁻¹ neither a Grüneisen parameter nor a slope counts as a value, since a small error in the forces can change them much.", "In our tests, two codes' Grüneisen parameters differed by up to 0.15 for lines above 170 cm⁻¹, and mostly by up to 0.4 for those from 90 to 150, and none under 90 was compared. For a line near 90 cm⁻¹ that pressure softens fast, they were −5.9 and −4.4.", "Polar modes are taken at their transverse frequencies.", "The remaining notes are on the crystal's structure and ground state.", "The gap in r²SCAN is typically 20 to 30% too narrow, by our tests."], "values": {"highest_mode_slope_cm-1_per_GPa": -4.6, "highest_mode_gruneisen_parameter": -0.46, "least_gruneisen_parameter_of_modes_from_50_cm-1": null, "modes": [{"frequency_cm-1": 43, "symmetry": "Ag", "allowed_in": "Raman", "gruneisen_parameter": null, "slope_cm-1_per_GPa": null, "kinetic_energy_and_motion": "La 83%"}, {"frequency_cm-1": 47, "symmetry": "Au", "allowed_in": "neither Raman nor infrared", "gruneisen_parameter": null, "slope_cm-1_per_GPa": null, "kinetic_energy_and_motion": "La 83%"}, {"frequency_cm-1": 50, "symmetry": "B1g", "allowed_in": "Raman", "gruneisen_parameter": null, "slope_cm-1_per_GPa": null, "kinetic_energy_and_motion": "La 87%"}, {"frequency_cm-1": 50, "symmetry": "B3u", "allowed_in": "infrared", "gruneisen_parameter": null, "slope_cm-1_per_GPa": null, "kinetic_energy_and_motion": "La 76%, S 23%"}, {"frequency_cm-1": 52, "symmetry": "B3g", "allowed_in": "Raman", "gruneisen_parameter": 1.7, "slope_cm-1_per_GPa": 1.8, "kinetic_energy_and_motion": "La 85%"}, {"frequency_cm-1": 57, "symmetry": "B3u", "allowed_in": "infrared", "gruneisen_parameter": 2.6, "slope_cm-1_per_GPa": 2.9, "kinetic_energy_and_motion": "La 86%"}, {"frequency_cm-1": 59, "symmetry": "B2g", "allowed_in": "Raman", "gruneisen_parameter": 1.8, "slope_cm-1_per_GPa": 2.1, "kinetic_energy_and_motion": "La 89%"}, {"frequency_cm-1": 67, "symmetry": "B1u", "allowed_in": "infrared", "gruneisen_parameter": 0.3, "slope_cm-1_per_GPa": 0.4, "kinetic_energy_and_motion": "La 81%, S 18%"}, {"frequency_cm-1": 71, "symmetry": "Ag", "allowed_in": "Raman", "gruneisen_parameter": 1.1, "slope_cm-1_per_GPa": 1.6, "kinetic_energy_and_motion": "La 96%"}, {"frequency_cm-1": 76, "symmetry": "Au", "allowed_in": "neither Raman nor infrared", "gruneisen_parameter": 1.8, "slope_cm-1_per_GPa": 2.8, "kinetic_energy_and_motion": "La 88%"}, {"frequency_cm-1": 77, "symmetry": "Ag", "allowed_in": "Raman", "gruneisen_parameter": -0.4, "slope_cm-1_per_GPa": -0.6, "kinetic_energy_and_motion": "La 85%"}, {"frequency_cm-1": 80, "symmetry": "B1u", "allowed_in": "infrared", "gruneisen_parameter": 1.7, "slope_cm-1_per_GPa": 2.8, "kinetic_energy_and_motion": "La 89%"}, {"frequency_cm-1": 81, "symmetry": "B2g", "allowed_in": "Raman", "gruneisen_parameter": 2.0, "slope_cm-1_per_GPa": 3.3, "kinetic_energy_and_motion": "La 85%"}, {"frequency_cm-1": 86, "symmetry": "B3g", "allowed_in": "Raman", "gruneisen_parameter": 2.0, "slope_cm-1_per_GPa": 3.5, "kinetic_energy_and_motion": "La 91%"}, {"frequency_cm-1": 89, "symmetry": "B1g", "allowed_in": "Raman", "gruneisen_parameter": 1.9, "slope_cm-1_per_GPa": 3.4, "kinetic_energy_and_motion": "La 93%"}, {"frequency_cm-1": 90, "symmetry": "B2u", "allowed_in": "infrared", "gruneisen_parameter": 2.3, "slope_cm-1_per_GPa": 4.1, "kinetic_energy_and_motion": "La 93%"}, {"frequency_cm-1": 93, "symmetry": "B2g", "allowed_in": "Raman", "gruneisen_parameter": 0.9, "slope_cm-1_per_GPa": 1.7, "kinetic_energy_and_motion": "La 94%"}, {"frequency_cm-1": 99, "symmetry": "B3g", "allowed_in": "Raman", "gruneisen_parameter": 1.5, "slope_cm-1_per_GPa": 3.0, "kinetic_energy_and_motion": "La 96%"}, {"frequency_cm-1": 101, "symmetry": "Au", "allowed_in": "neither Raman nor infrared", "gruneisen_parameter": 1.7, "slope_cm-1_per_GPa": 3.5, "kinetic_energy_and_motion": "La 98%"}, {"frequency_cm-1": 101, "symmetry": "B2u", "allowed_in": "infrared", "gruneisen_parameter": 1.6, "slope_cm-1_per_GPa": 3.3, "kinetic_energy_and_motion": "La 98%"}, {"frequency_cm-1": 102, "symmetry": "B1g", "allowed_in": "Raman", "gruneisen_parameter": 1.5, "slope_cm-1_per_GPa": 3.0, "kinetic_energy_and_motion": "La 97%"}, {"frequency_cm-1": 104, "symmetry": "B1u", "allowed_in": "infrared", "gruneisen_parameter": 0.1, "slope_cm-1_per_GPa": 0.2, "kinetic_energy_and_motion": "La 80%, S 20%"}, {"frequency_cm-1": 124, "symmetry": "B2g", "allowed_in": "Raman", "gruneisen_parameter": 0.8, "slope_cm-1_per_GPa": 2.1, "kinetic_energy_and_motion": "La 94%"}, {"frequency_cm-1": 124, "symmetry": "B3u", "allowed_in": "infrared", "gruneisen_parameter": 1.3, "slope_cm-1_per_GPa": 3.3, "kinetic_energy_and_motion": "La 80%, S 19%"}, {"frequency_cm-1": 125, "symmetry": "B2g", "allowed_in": "Raman", "gruneisen_parameter": 0.6, "slope_cm-1_per_GPa": 1.6, "kinetic_energy_and_motion": "La 85%"}, {"frequency_cm-1": 129, "symmetry": "Ag", "allowed_in": "Raman", "gruneisen_parameter": 0.7, "slope_cm-1_per_GPa": 1.9, "kinetic_energy_and_motion": "La 83%, S 16%"}, {"frequency_cm-1": 129, "symmetry": "B1u", "allowed_in": "infrared", "gruneisen_parameter": 0.5, "slope_cm-1_per_GPa": 1.3, "kinetic_energy_and_motion": "La 86%"}, {"frequency_cm-1": 140, "symmetry": "Ag", "allowed_in": "Raman", "gruneisen_parameter": 0.8, "slope_cm-1_per_GPa": 2.2, "kinetic_energy_and_motion": "La 88%"}, {"frequency_cm-1": 143, "symmetry": "B3u", "allowed_in": "infrared", "gruneisen_parameter": 1.9, "slope_cm-1_per_GPa": 5.5, "kinetic_energy_and_motion": "S 65%, La 34%"}, {"frequency_cm-1": 144, "symmetry": "B3u", "allowed_in": "infrared", "gruneisen_parameter": 0.7, "slope_cm-1_per_GPa": 1.9, "kinetic_energy_and_motion": "La 86%"}, {"frequency_cm-1": 156, "symmetry": "B1u", "allowed_in": "infrared", "gruneisen_parameter": 1.4, "slope_cm-1_per_GPa": 4.4, "kinetic_energy_and_motion": "S 67%, La 32%"}, {"frequency_cm-1": 157, "symmetry": "Ag", "allowed_in": "Raman", "gruneisen_parameter": 1.3, "slope_cm-1_per_GPa": 4.1, "kinetic_energy_and_motion": "S 69%, La 30%"}, {"frequency_cm-1": 164, "symmetry": "B1u", "allowed_in": "infrared", "gruneisen_parameter": 2.0, "slope_cm-1_per_GPa": 6.6, "kinetic_energy_and_motion": "S 73%, La 24%"}, {"frequency_cm-1": 165, "symmetry": "B2g", "allowed_in": "Raman", "gruneisen_parameter": 0.8, "slope_cm-1_per_GPa": 2.7, "kinetic_energy_and_motion": "S 68%, La 30%"}, {"frequency_cm-1": 167, "symmetry": "B3u", "allowed_in": "infrared", "gruneisen_parameter": 1.1, "slope_cm-1_per_GPa": 3.7, "kinetic_energy_and_motion": "La 77%, S 23%"}, {"frequency_cm-1": 169, "symmetry": "B3u", "allowed_in": "infrared", "gruneisen_parameter": 1.2, "slope_cm-1_per_GPa": 3.9, "kinetic_energy_and_motion": "S 84%, La 15%"}, {"frequency_cm-1": 175, "symmetry": "Ag", "allowed_in": "Raman", "gruneisen_parameter": 2.87, "slope_cm-1_per_GPa": 10.1, "kinetic_energy_and_motion": "S 69%, La 30%"}, {"frequency_cm-1": 176, "symmetry": "Au", "allowed_in": "neither Raman nor infrared", "gruneisen_parameter": 1.47, "slope_cm-1_per_GPa": 5.2, "kinetic_energy_and_motion": "S 82%, La 17%"}, {"frequency_cm-1": 179, "symmetry": "B1u", "allowed_in": "infrared", "gruneisen_parameter": 0.85, "slope_cm-1_per_GPa": 3.1, "kinetic_energy_and_motion": "S 55%, La 44%"}, {"frequency_cm-1": 179, "symmetry": "Ag", "allowed_in": "Raman", "gruneisen_parameter": 0.62, "slope_cm-1_per_GPa": 2.2, "kinetic_energy_and_motion": "La 50%, S 50%"}, {"frequency_cm-1": 180, "symmetry": "B2u", "allowed_in": "infrared", "gruneisen_parameter": 1.23, "slope_cm-1_per_GPa": 4.4, "kinetic_energy_and_motion": "S 92%"}, {"frequency_cm-1": 180, "symmetry": "B2g", "allowed_in": "Raman", "gruneisen_parameter": 0.54, "slope_cm-1_per_GPa": 2.0, "kinetic_energy_and_motion": "S 49%, La 49%"}, {"frequency_cm-1": 184, "symmetry": "B3g", "allowed_in": "Raman", "gruneisen_parameter": 1.78, "slope_cm-1_per_GPa": 6.6, "kinetic_energy_and_motion": "S 83%, La 16%"}, {"frequency_cm-1": 185, "symmetry": "B2u", "allowed_in": "infrared", "gruneisen_parameter": 1.08, "slope_cm-1_per_GPa": 4.0, "kinetic_energy_and_motion": "S 81%, La 17%"}, {"frequency_cm-1": 186, "symmetry": "B2g", "allowed_in": "Raman", "gruneisen_parameter": 1.97, "slope_cm-1_per_GPa": 7.4, "kinetic_energy_and_motion": "S 73%, La 25%"}, {"frequency_cm-1": 190, "symmetry": "B1u", "allowed_in": "infrared", "gruneisen_parameter": 1.39, "slope_cm-1_per_GPa": 5.3, "kinetic_energy_and_motion": "S 52%, La 48%"}, {"frequency_cm-1": 191, "symmetry": "B1g", "allowed_in": "Raman", "gruneisen_parameter": 1.7, "slope_cm-1_per_GPa": 6.5, "kinetic_energy_and_motion": "S 91%"}, {"frequency_cm-1": 194, "symmetry": "Au", "allowed_in": "neither Raman nor infrared", "gruneisen_parameter": 0.43, "slope_cm-1_per_GPa": 1.7, "kinetic_energy_and_motion": "S 91%"}, {"frequency_cm-1": 196, "symmetry": "B3g", "allowed_in": "Raman", "gruneisen_parameter": 0.73, "slope_cm-1_per_GPa": 2.9, "kinetic_energy_and_motion": "S 92%"}, {"frequency_cm-1": 200, "symmetry": "B1g", "allowed_in": "Raman", "gruneisen_parameter": 0.17, "slope_cm-1_per_GPa": 0.7, "kinetic_energy_and_motion": "S 94%"}, {"frequency_cm-1": 201, "symmetry": "Ag", "allowed_in": "Raman", "gruneisen_parameter": 0.8, "slope_cm-1_per_GPa": 3.2, "kinetic_energy_and_motion": "S 82%, La 18%"}, {"frequency_cm-1": 203, "symmetry": "B3u", "allowed_in": "infrared", "gruneisen_parameter": 1.6, "slope_cm-1_per_GPa": 6.5, "kinetic_energy_and_motion": "S 72%, La 27%"}, {"frequency_cm-1": 212, "symmetry": "Au", "allowed_in": "neither Raman nor infrared", "gruneisen_parameter": 2.53, "slope_cm-1_per_GPa": 10.8, "kinetic_energy_and_motion": "S 92%"}, {"frequency_cm-1": 212, "symmetry": "B1g", "allowed_in": "Raman", "gruneisen_parameter": 2.65, "slope_cm-1_per_GPa": 11.3, "kinetic_energy_and_motion": "S 92%"}, {"frequency_cm-1": 213, "symmetry": "Ag", "allowed_in": "Raman", "gruneisen_parameter": 0.77, "slope_cm-1_per_GPa": 3.3, "kinetic_energy_and_motion": "S 80%, La 18%"}, {"frequency_cm-1": 214, "symmetry": "B2g", "allowed_in": "Raman", "gruneisen_parameter": 1.07, "slope_cm-1_per_GPa": 4.6, "kinetic_energy_and_motion": "S 91%"}, {"frequency_cm-1": 218, "symmetry": "B3g", "allowed_in": "Raman", "gruneisen_parameter": 2.0, "slope_cm-1_per_GPa": 8.8, "kinetic_energy_and_motion": "S 95%"}, {"frequency_cm-1": 218, "symmetry": "B2u", "allowed_in": "infrared", "gruneisen_parameter": 2.12, "slope_cm-1_per_GPa": 9.3, "kinetic_energy_and_motion": "S 95%"}, {"frequency_cm-1": 225, "symmetry": "B1u", "allowed_in": "infrared", "gruneisen_parameter": 0.99, "slope_cm-1_per_GPa": 4.5, "kinetic_energy_and_motion": "S 85%"}, {"frequency_cm-1": 226, "symmetry": "B3u", "allowed_in": "infrared", "gruneisen_parameter": 0.84, "slope_cm-1_per_GPa": 3.8, "kinetic_energy_and_motion": "S 81%"}, {"frequency_cm-1": 227, "symmetry": "B2g", "allowed_in": "Raman", "gruneisen_parameter": 0.91, "slope_cm-1_per_GPa": 4.1, "kinetic_energy_and_motion": "S 89%"}, {"frequency_cm-1": 234, "symmetry": "Ag", "allowed_in": "Raman", "gruneisen_parameter": 0.97, "slope_cm-1_per_GPa": 4.6, "kinetic_energy_and_motion": "S 85%"}, {"frequency_cm-1": 240, "symmetry": "B2g", "allowed_in": "Raman", "gruneisen_parameter": 0.96, "slope_cm-1_per_GPa": 4.6, "kinetic_energy_and_motion": "S 86%"}, {"frequency_cm-1": 251, "symmetry": "B1u", "allowed_in": "infrared", "gruneisen_parameter": 1.06, "slope_cm-1_per_GPa": 5.4, "kinetic_energy_and_motion": "S 87%"}, {"frequency_cm-1": 256, "symmetry": "B3u", "allowed_in": "infrared", "gruneisen_parameter": 1.07, "slope_cm-1_per_GPa": 5.5, "kinetic_energy_and_motion": "S 91%"}, {"frequency_cm-1": 261, "symmetry": "Ag", "allowed_in": "Raman", "gruneisen_parameter": 1.15, "slope_cm-1_per_GPa": 6.0, "kinetic_energy_and_motion": "S 93%"}, {"frequency_cm-1": 280, "symmetry": "B3u", "allowed_in": "infrared", "gruneisen_parameter": 0.4, "slope_cm-1_per_GPa": 2.2, "kinetic_energy_and_motion": "S 83%, La 16%"}, {"frequency_cm-1": 283, "symmetry": "B2g", "allowed_in": "Raman", "gruneisen_parameter": 0.92, "slope_cm-1_per_GPa": 5.2, "kinetic_energy_and_motion": "S 86%"}, {"frequency_cm-1": 285, "symmetry": "B1u", "allowed_in": "infrared", "gruneisen_parameter": 0.8, "slope_cm-1_per_GPa": 4.6, "kinetic_energy_and_motion": "S 90%"}, {"frequency_cm-1": 338, "symmetry": "Au", "allowed_in": "neither Raman nor infrared", "gruneisen_parameter": 1.37, "slope_cm-1_per_GPa": 9.3, "kinetic_energy_and_motion": "N 94%; stretches La–N"}, {"frequency_cm-1": 339, "symmetry": "B3g", "allowed_in": "Raman", "gruneisen_parameter": 1.36, "slope_cm-1_per_GPa": 9.3, "kinetic_energy_and_motion": "N 94%; stretches La–N"}, {"frequency_cm-1": 339, "symmetry": "B2u", "allowed_in": "infrared", "gruneisen_parameter": 1.41, "slope_cm-1_per_GPa": 9.6, "kinetic_energy_and_motion": "N 95%; stretches La–N"}, {"frequency_cm-1": 341, "symmetry": "B1g", "allowed_in": "Raman", "gruneisen_parameter": 1.4, "slope_cm-1_per_GPa": 9.6, "kinetic_energy_and_motion": "N 96%; stretches La–N"}, {"frequency_cm-1": 414, "symmetry": "Ag", "allowed_in": "Raman", "gruneisen_parameter": 0.15, "slope_cm-1_per_GPa": 1.3, "kinetic_energy_and_motion": "N 90%; stretches La–N"}, {"frequency_cm-1": 420, "symmetry": "B3u", "allowed_in": "infrared", "gruneisen_parameter": 0.05, "slope_cm-1_per_GPa": 0.4, "kinetic_energy_and_motion": "N 87%; stretches La–N"}, {"frequency_cm-1": 431, "symmetry": "B1u", "allowed_in": "infrared", "gruneisen_parameter": -0.55, "slope_cm-1_per_GPa": -4.8, "kinetic_energy_and_motion": "N 90%; stretches La–N"}, {"frequency_cm-1": 454, "symmetry": "B2g", "allowed_in": "Raman", "gruneisen_parameter": 0.47, "slope_cm-1_per_GPa": 4.3, "kinetic_energy_and_motion": "N 86%; stretches La–N"}, {"frequency_cm-1": 461, "symmetry": "B3u", "allowed_in": "infrared", "gruneisen_parameter": -0.07, "slope_cm-1_per_GPa": -0.7, "kinetic_energy_and_motion": "N 93%; stretches La–N"}, {"frequency_cm-1": 475, "symmetry": "Ag", "allowed_in": "Raman", "gruneisen_parameter": -0.41, "slope_cm-1_per_GPa": -4.0, "kinetic_energy_and_motion": "N 90%; stretches La–N"}, {"frequency_cm-1": 492, "symmetry": "B1u", "allowed_in": "infrared", "gruneisen_parameter": 0.36, "slope_cm-1_per_GPa": 3.5, "kinetic_energy_and_motion": "N 92%; stretches La–N"}, {"frequency_cm-1": 504, "symmetry": "B2g", "allowed_in": "Raman", "gruneisen_parameter": -0.46, "slope_cm-1_per_GPa": -4.6, "kinetic_energy_and_motion": "N 92%; stretches La–N"}], "bulk_modulus_GPa": 50, "percent_change_of_axes_for_1_percent_of_volume": {"a": 0.66, "b": -0.02, "c": 0.36}}, "structure": {"cell": {"a": 12.317, "b": 4.165, "c": 13.268}, "sites": [["La", "4c", 0.0364, 0.25, 0.1522], ["La", "4c", 0.0913, 0.25, 0.626], ["La", "4c", 0.226, 0.25, 0.8693], ["N", "4c", 0.0525, 0.25, 0.7978], ["S", "4c", 0.0751, 0.25, 0.3925], ["S", "4c", 0.2681, 0.25, 0.203], ["S", "4c", 0.3579, 0.25, 0.5003]], "relaxed_in": "r²SCAN", "starting_structure": "a calculated one from the Materials Project"}, "ground_state": {"method": "r²SCAN", "program": "dft", "energy_above_hull_meV_per_atom": 0, "magnetic_order": "none"}, "notes_on_the_results": {"notes": ["The line at 50 cm⁻¹ moves too unevenly on the two sides to have a single slope. Squeezing and stretching give Grüneisen parameters of 3.84 and −0.40. Any other figure for such a line is the mean of the two sides', and counts as no value.", "A separate calculation of its harmonic spectrum, by frozen waves, found no imaginary mode at its own wavevectors."]}, "run_times": {"this_property": ["r²SCAN relaxation in a fixed cell, 6 runs (28 atoms, 81 k-points): from 21 s (3 steps) to 50 s (5 steps) on 16 vCPUs (AMD EPYC), summing to 4.0 min.", "r²SCAN DFPT Γ-point phonons with their ground state, 3 runs (28 atoms, 24 k-points): 89 s to 1.9 min each on 16 vCPUs (AMD EPYC), summing to 4.9 min.", "Together these used 2.4 vCPU-hours."]}}